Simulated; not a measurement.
{"formula": "Ca2RuIr3Ga4", "space_group": "P-4m2", "property": "Bader charges", "method": {"name": "r²SCAN, with Bader's analysis of the density", "program": "our DFT code", "known_error": "In our tests on over 100 crystals, our DFT code's and VASP's mean charges of an element differed by 0.01 e in the median, and by about 0.3 e at most, in perchlorates, where our DFT code's match a calculation with all the electrons."}, "notes": ["Sites are numbered by element in the order of the structure's list, and are given only where an element's atoms differ by 0.05 e or more.", "A Bader charge is not an oxidation state: in a salt it's usually smaller, and in an alloy it also counts how the atoms share the space.", "Our own script averages the atoms' charges, and gives any maximum of the density on a bond between two like atoms of a non-metal or metalloid to those atoms.", "Electrons between the atoms, as in an electride, count as an atom's unless the density has a maximum there.", "The values leave out spin–orbit coupling."], "structure": {"cell": {"a": 4.248, "c": 10.077}, "sites": [["Ca", "2g", 0, 0.5, 0.2377], ["Ru", "1a", 0, 0, 0], ["Ir", "1b", 0.5, 0.5, 0], ["Ir", "2g", 0, 0.5, 0.6284], ["Ga", "1c", 0.5, 0.5, 0.5], ["Ga", "1d", 0, 0, 0.5], ["Ga", "2g", 0, 0.5, 0.8737]], "relaxed_in": "r²SCAN", "starting_structure": "a calculated one from the Alexandria database"}, "values": {"mean_charges_e": {"Ca": 1.45, "Ru": -0.58, "Ir": -1.35, "Ga": 0.43}, "charges_of_unlike_sites_e": {"Ir1": -1.16, "Ir2": -1.44, "Ga1": 0.54, "Ga2": 0.54, "Ga3": 0.32}, "mean_basin_volumes_Å3": {"Ca": 13.4, "Ru": 20.3, "Ir": 25.9, "Ga": 14.3}}, "ground_state": {"method": "r²SCAN", "program": "our DFT code", "energy_above_hull_meV_per_atom": 45, "magnetic_order": "none"}, "run_times": {"this_property": ["Our DFT code, r²SCAN single point with Bader charges (10 atoms, 486 k-points): 64 s on 4 vCPUs (AMD EPYC)."]}}